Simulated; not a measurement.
{"material": "amorphous SiO₂/largely crystalline HfO₂ with an oxide layer of 50% In and 50% Mo", "family": "dipole layers between amorphous silica and largely crystalline hafnia", "design": {"dopant": "Mo", "codopant": "In", "share": 50}, "added_cations_1e14_per_cm2": {"In": 3.63, "Mo": 3.63}, "method": "Learned potentials made this structure. NEP89 quenched the two films, and PET-MAD relaxed them, and then, with every mass set to 25 u, melted the middle of the stack at 5000 K, held it at 3200 K for 4.5 ps, cooled it to 1400 K in 9 ps and then to 100 K, and relaxed it. r²SCAN at 500 eV (PAW, Γ point, dipole correction) then relaxed it for up to 12 steps, towards 0.12 eV/Å. Atoms tagged 0 stayed where the potentials put them, and those tagged 2 moved as one body. The undoped stacks' and crystalline oxides' values were calculated beforehand in the DFT code, with the same PAW files. A threshold shift is the vacuum step of a blank, which is the same stack with a layer of HfO₂, less this stack's.", "check_against_measurements": "This method missed its check: for six elements, differences between mean shifts were 0.32 V off, where 0.25 was allowed and predicting no change gives 0.44. That supports a large change's direction, and not its size. The other quantities are unchecked. No measured shift was compared for In. No measured shift was compared for Mo.", "limits": "There is no silicon channel, gate metal or fixed charge, and the layer was put at the interface by hand. The potentials have no explicit long-range electrostatics. PET-MAD's energies favour large dipoles more than r²SCAN's do, so it probably exaggerates differences between layers. The slab's free faces can set its gap. The melt's height is fixed by an assumed volume for each oxide, which the added thickness mostly repeats.", "note": "This is one small glass. Its step scatters from glass to glass by 0.6 to 1.2 V, depending on the layer, so only the mean of many is a prediction. A state's shares are as the DFT code divides it among the atoms, and another division would give other shares.", "zero_of_the_shifts": "The blank only adds HfO₂ to HfO₂, which should shift nothing, yet its vacuum step lies 0.26 ± 0.05 V from that of the stack with no layer, for an unknown cause. So the zero of these shifts is unsure by about that much, and those from the blank were mostly more negative than the measured ones. This layer's mean shift is negative from the blank and positive from the stack with no layer, so the calculation doesn't show which way it moves a threshold.", "threshold_shift_of_all_cells_V": {"mean": -0.236, "standard_error": 0.079, "cells": 126, "mean_from_the_stack_with_no_layer": 0.022}, "r2SCAN": {"vacuum_step_hafnia_less_silica_eV": -1.068, "slab_gap_eV": 2.791, "highest_filled_state_shares": {"O": 0.94, "Si": 0.0, "Hf": 0.04, "Mo": 0.0, "In": 0.02}, "lowest_empty_state_shares": {"O": 0.38, "Si": 0.0, "Hf": 0.05, "Mo": 0.57, "In": 0.0}, "threshold_shift_V": -0.793, "largest_force_left_eV_per_angstrom": 0.096, "dopants": {"In": {"effective_coordination_number": 4.55, "oxygen_bond_angstrom": 2.095, "share_of_its_oxygens_on_Si": 0.11, "share_of_its_oxygens_on_Hf": 0.67}, "Mo": {"effective_coordination_number": 4.21, "oxygen_bond_angstrom": 1.797, "share_of_its_oxygens_on_Si": 0.24, "share_of_its_oxygens_on_Hf": 0.29}}, "Si_O_Si_bridges": 44, "oxygens_on_one_Si": 8, "O_O_bonds": 0}, "structure_from_the_learned_potentials": {"cell_angstrom": [10.5, 10.5, 30.0], "elements": "O O O O Si O Si O O O O O Si O O Si Si Si O Si Si O O O Si O Si O O Si O O O Si O O O O O Si Si O O Si O O O O O Si Si O O O O O O Si Si O Si O O O Si Si O O Si O O Si O Hf Hf O O O O O O O O O O O O Hf O O Hf Hf O O O Hf Hf O O Hf O Hf Hf O Hf Hf Hf Hf O O Hf O Hf O O O O O O O O O O Hf O O O O Hf Hf Hf Hf O O O O Hf O Hf O O Hf O O O Mo O In O In O In O O O O O O Mo O O O O O Mo Mo In O O O", "tags": "01001111001000010100011011110001001000001110110010001011111100011010110121211222221112211222122211121112112111222212111121112122211212222221211111111111111111111111111111", "positions_angstrom": [[7.958, 3.794, 7.724], [5.948, 8.595, 10.231], [5.118, 6.359, 5.424], [9.864, 5.05, 6.173], [2.922, 9.703, 9.61], [0.914, 2.881, 9.937], [4.407, 3.838, 10.416], [5.142, 9.8, 12.556], [9.252, 0.925, 7.875], [0.346, 1.408, 5.742], [4.526, 2.635, 11.495], [6.62, 9.999, 7.738], [1.799, 3.466, 8.686], [5.679, 4.941, 7.512], [5.818, 0.955, 5.564], [0.699, 7.8, 12.001], [1.825, 1.175, 6.42], [4.839, 8.651, 11.461], [1.164, 7.209, 6.63], [4.845, 2.131, 6.115], [5.746, 4.946, 5.88], [5.94, 3.854, 9.762], [6.834, 1.614, 12.4], [1.703, 10.051, 6.425], [0.989, 1.355, 10.521], [4.712, 7.235, 12.214], [8.482, 6.614, 12.165], [8.534, 4.975, 12.435], [5.318, 7.782, 7.753], [0.31, 5.913, 7.204], [3.46, 8.271, 6.078], [7.274, 9.708, 19.733], [8.858, 8.914, 8.904], [5.643, 9.071, 8.686], [3.3, 8.816, 10.904], [2.117, 8.838, 8.504], [7.311, 4.863, 5.415], [4.976, 3.59, 5.363], [1.847, 2.175, 7.708], [2.095, 8.552, 6.905], [9.498, 7.533, 9.51], [0.879, 9.283, 12.617], [7.848, 0.498, 10.205], [9.296, 1.217, 6.245], [9.89, 7.167, 12.73], [3.316, 3.685, 9.226], [4.357, 10.012, 9.004], [9.771, 6.56, 8.23], [8.435, 6.861, 10.553], [6.4, 3.652, 8.196], [5.002, 7.804, 6.153], [8.697, 2.614, 5.669], [0.34, 7.814, 10.402], [8.28, 0.032, 5.696], [10.38, 0.292, 10.021], [9.069, 2.481, 11.387], [3.825, 5.095, 11.274], [9.032, 0.011, 9.183], [8.164, 1.12, 11.675], [1.989, 6.859, 12.276], [6.719, 10.214, 6.1], [3.318, 1.574, 5.842], [5.481, 2.404, 7.625], [0.878, 1.389, 12.145], [0.193, 0.193, 13.076], [8.514, 4.124, 6.227], [2.349, 0.633, 10.051], [6.064, 8.851, 5.476], [5.488, 2.441, 12.791], [7.176, 6.995, 12.998], [1.253, 4.799, 7.937], [3.467, 6.2, 12.405], [6.314, 2.35, 22.813], [8.486, 4.985, 17.081], [7.779, 2.348, 24.206], [3.86, 3.865, 17.036], [10.254, 7.516, 20.916], [1.061, 5.851, 22.816], [1.062, 9.355, 22.813], [1.064, 2.354, 22.823], [9.037, 9.364, 22.615], [3.825, 7.604, 24.572], [2.336, 0.585, 20.766], [1.881, 5.6, 19.252], [6.529, 0.584, 17.372], [6.631, 4.096, 24.635], [3.788, 9.365, 22.616], [5.436, 4.912, 17.568], [1.431, 1.289, 17.303], [3.824, 4.102, 24.583], [5.201, 7.599, 23.106], [7.784, 5.847, 24.205], [9.082, 0.181, 12.637], [1.386, 7.603, 24.625], [9.04, 2.351, 22.624], [5.195, 0.601, 23.105], [6.247, 7.729, 19.23], [5.049, 7.743, 20.965], [2.096, 2.745, 19.417], [10.445, 0.604, 23.108], [10.017, 2.238, 19.021], [0.66, 4.075, 18.89], [3.583, 9.39, 20.45], [6.637, 7.598, 24.631], [1.274, 7.692, 18.874], [0.959, 0.609, 19.25], [7.784, 9.352, 24.202], [3.668, 2.246, 20.548], [9.979, 0.544, 20.938], [10.254, 3.835, 16.958], [2.534, 5.851, 24.202], [6.311, 9.35, 22.816], [2.532, 2.352, 24.21], [9.071, 4.102, 24.579], [7.754, 4.197, 20.502], [1.38, 0.6, 24.634], [4.718, 6.362, 18.76], [4.952, 0.584, 20.983], [4.52, 1.648, 18.759], [4.535, 4.049, 20.86], [9.071, 0.6, 24.58], [6.585, 9.875, 14.915], [10.313, 4.138, 20.865], [8.822, 2.535, 20.561], [6.628, 0.601, 24.631], [7.35, 8.512, 17.44], [3.822, 0.604, 24.579], [1.383, 4.104, 24.637], [10.449, 7.603, 23.103], [8.837, 5.817, 20.459], [9.06, 9.155, 20.524], [10.448, 4.1, 23.111], [7.145, 1.725, 19.819], [9.038, 5.853, 22.619], [9.076, 7.604, 24.572], [3.791, 5.848, 22.619], [2.532, 9.355, 24.2], [3.788, 2.356, 22.624], [5.196, 4.097, 23.11], [7.735, 7.469, 20.578], [6.312, 5.846, 22.82], [6.263, 5.661, 14.202], [2.262, 9.514, 18.824], [2.454, 7.721, 20.53], [0.755, 4.229, 12.6], [8.013, 9.556, 16.191], [0.462, 0.573, 14.582], [3.58, 5.92, 20.484], [4.171, 0.357, 15.956], [3.297, 6.856, 15.675], [9.436, 2.953, 14.316], [3.348, 1.932, 17.04], [5.287, 6.133, 15.966], [8.976, 0.454, 16.708], [1.935, 7.307, 17.037], [5.924, 3.869, 13.445], [7.028, 3.721, 17.275], [10.29, 9.299, 18.939], [9.7, 3.608, 12.721], [9.812, 5.75, 18.662], [3.715, 5.73, 13.942], [3.974, 8.656, 14.637], [4.682, 1.502, 13.842], [7.867, 5.518, 15.299], [4.87, 10.175, 14.463], [6.082, 0.536, 19.01], [10.367, 1.892, 16.047], [4.967, 9.391, 18.892], [9.074, 8.571, 15.338], [7.212, 6.06, 18.333]]}, "structure_after_r2SCAN": {"cell_angstrom": [10.5, 10.5, 30.0], "elements": "O O O O Si O Si O O O O O Si O O Si Si Si O Si Si O O O Si O Si O O Si O O O Si O O O O O Si Si O O Si O O O O O Si Si O O O O O O Si Si O Si O O O Si Si O O Si O O Si O Hf Hf O O O O O O O O O O O O Hf O O Hf Hf O O O Hf Hf O O Hf O Hf Hf O Hf Hf Hf Hf O O Hf O Hf O O O O O O O O O O Hf O O O O Hf Hf Hf Hf O O O O Hf O Hf O O Hf O O O Mo O In O In O In O O O O O O Mo O O O O O Mo Mo In O O O", "tags": "01001111001000010100011011110001001000001110110010001011111100011010110121211222221112211222122211121112112111222212111121112122211212222221211111111111111111111111111111", "positions_angstrom": [[7.958, 3.794, 7.724], [5.965, 8.564, 10.205], [5.118, 6.359, 5.424], [9.864, 5.05, 6.173], [2.929, 9.686, 9.617], [0.91, 2.864, 9.927], [4.422, 3.741, 10.41], [5.144, 9.703, 12.518], [9.252, 0.925, 7.875], [0.346, 1.408, 5.742], [4.537, 2.516, 11.468], [6.62, 9.999, 7.738], [1.799, 3.466, 8.686], [5.679, 4.941, 7.512], [5.818, 0.955, 5.564], [0.756, 7.724, 11.943], [1.825, 1.175, 6.42], [4.847, 8.568, 11.421], [1.164, 7.209, 6.63], [4.845, 2.131, 6.115], [5.746, 4.946, 5.88], [5.951, 3.812, 9.762], [6.824, 1.462, 12.402], [1.703, 10.051, 6.425], [0.988, 1.337, 10.508], [4.75, 7.133, 12.122], [8.545, 6.528, 12.158], [8.621, 4.887, 12.421], [5.318, 7.782, 7.753], [0.31, 5.913, 7.204], [3.46, 8.271, 6.078], [7.364, 9.231, 19.62], [8.858, 8.914, 8.904], [5.643, 9.071, 8.686], [3.311, 8.756, 10.87], [2.117, 8.838, 8.504], [7.311, 4.863, 5.415], [4.976, 3.59, 5.363], [1.847, 2.175, 7.708], [2.095, 8.552, 6.905], [9.496, 7.525, 9.507], [0.927, 9.238, 12.482], [7.834, 0.467, 10.172], [9.296, 1.217, 6.245], [9.959, 7.094, 12.69], [3.322, 3.636, 9.216], [4.357, 10.012, 9.004], [9.771, 6.56, 8.23], [8.459, 6.827, 10.555], [6.4, 3.652, 8.196], [5.002, 7.804, 6.153], [8.697, 2.614, 5.669], [0.371, 7.755, 10.352], [8.28, 0.032, 5.696], [10.391, 0.274, 9.994], [9.042, 2.415, 11.363], [3.842, 4.989, 11.256], [9.032, 0.004, 9.173], [8.158, 1.052, 11.654], [2.044, 6.792, 12.228], [6.719, 10.214, 6.1], [3.318, 1.574, 5.842], [5.481, 2.404, 7.625], [0.836, 1.375, 12.135], [0.193, 0.095, 12.999], [8.514, 4.124, 6.227], [2.356, 0.61, 10.078], [6.064, 8.851, 5.476], [5.472, 2.281, 12.785], [7.234, 6.891, 12.993], [1.253, 4.799, 7.937], [3.511, 6.109, 12.368], [6.4, 1.876, 22.705], [8.633, 4.656, 16.966], [7.864, 1.874, 24.097], [4.015, 3.527, 16.896], [10.347, 7.057, 20.812], [1.147, 5.377, 22.708], [1.147, 8.881, 22.704], [1.15, 1.88, 22.714], [9.122, 8.89, 22.507], [3.911, 7.13, 24.464], [2.422, 0.155, 20.617], [2.011, 5.143, 19.195], [6.615, 0.159, 17.295], [6.717, 3.622, 24.527], [3.874, 8.891, 22.508], [5.587, 4.551, 17.412], [1.506, 0.812, 17.209], [3.909, 3.628, 24.474], [5.287, 7.125, 22.998], [7.869, 5.373, 24.096], [9.091, 0.078, 12.569], [1.472, 7.129, 24.516], [9.125, 1.877, 22.515], [5.281, 0.127, 22.997], [6.37, 7.309, 19.129], [5.147, 7.291, 20.851], [2.267, 2.359, 19.232], [10.531, 0.13, 22.999], [10.144, 1.792, 18.902], [0.768, 3.656, 18.83], [3.659, 8.924, 20.342], [6.722, 7.124, 24.523], [1.324, 7.187, 18.839], [1.034, 0.094, 19.116], [7.869, 8.878, 24.093], [3.765, 1.799, 20.442], [10.067, 0.079, 20.818], [10.39, 3.482, 16.892], [2.619, 5.377, 24.093], [6.396, 8.876, 22.708], [2.618, 1.878, 24.102], [9.157, 3.628, 24.471], [7.874, 3.724, 20.334], [1.465, 0.127, 24.526], [4.847, 5.934, 18.657], [5.041, 0.121, 20.865], [4.643, 1.247, 18.659], [4.656, 3.582, 20.777], [9.156, 0.126, 24.472], [6.655, 9.675, 14.819], [10.415, 3.679, 20.765], [8.937, 2.059, 20.442], [6.714, 0.127, 24.522], [7.415, 8.102, 17.267], [3.907, 0.13, 24.47], [1.468, 3.631, 24.528], [10.534, 7.13, 22.995], [8.922, 5.365, 20.365], [9.137, 8.701, 20.426], [10.533, 3.626, 23.002], [7.265, 1.232, 19.74], [9.124, 5.379, 22.511], [9.161, 7.131, 24.464], [3.876, 5.374, 22.511], [2.618, 8.881, 24.092], [3.874, 1.882, 22.516], [5.281, 3.623, 23.002], [7.822, 7.011, 20.503], [6.398, 5.372, 22.712], [6.381, 5.479, 14.148], [2.336, 9.014, 18.741], [2.555, 7.248, 20.463], [0.842, 4.17, 12.508], [8.048, 9.236, 16.078], [0.483, 0.369, 14.517], [3.726, 5.464, 20.38], [4.242, 0.126, 15.937], [3.386, 6.626, 15.644], [9.594, 2.836, 14.258], [3.359, 1.653, 17.033], [5.392, 5.88, 15.898], [9.042, 0.093, 16.661], [1.958, 6.844, 16.98], [5.948, 3.701, 13.42], [7.2, 3.375, 17.094], [10.353, 8.824, 18.835], [9.806, 3.508, 12.671], [9.963, 5.388, 18.587], [3.772, 5.6, 13.879], [4.064, 8.439, 14.605], [4.673, 1.343, 13.84], [7.989, 5.284, 15.218], [4.915, 9.987, 14.427], [6.153, 0.089, 18.927], [10.408, 1.56, 16.053], [5.052, 8.95, 18.78], [9.098, 8.313, 15.144], [7.363, 5.671, 18.243]]}, "run_times": ["melt and quench of 2 cells with the learned potential PET-MAD, 64 runs (170 atoms): 1,964 to 9,350 s each on 4 vCPUs (AMD EPYC, Intel Xeon).", "r²SCAN relaxation, 128 runs (170 atoms): 116 to 1,309 s each on 16 vCPUs (AMD EPYC, Intel Xeon).", "HSE06 single point, 4 runs (170 atoms): 805 to 995 s each on 16 vCPUs (Intel Xeon)."]}